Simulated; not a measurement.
{"formula": "Ca2RhAu", "space_group": "P4/mmm", "property": "relaxed structure and formation energy", "method": {"name": "r²SCAN", "program": "our DFT code", "known_error": "On alloys and other crystals with few anions or none in our tests, it missed measured formation enthalpies by 0.05 eV per atom and volumes by 1.5% on average. Its competing phases and elements may have used any of our builds. Put on one zero, their energies agreed within 0.13 meV per atom in nine of ten, but about one magnetic run in fifty ended in another state."}, "notes": ["A learned potential took the relaxation's first steps, and DFT finished it. No distortion of lower symmetry was looked for, except any that an order of spins or orbitals brings, so the crystal may be unstable against one.", "The values with spin–orbit coupling rest on a further run, with no atom moved. All the others leave it out. In our tests on six compounds, our DFT code and VASP differed by 0.01 eV per atom on average in the coupling's effect on the formation energy.", "The hull is built from a list of measured and predicted phases of these elements, in the same method. Most of those were relaxed by a learned potential and then loosely by DFT, which in a few left the potential's cell as it was.", "In our tests the cohesive energies of 22 transition metals missed by 0.4 eV per atom on average, and a compound carries its elements' errors in proportion.", "The states at the Fermi level are averaged over about 0.1 eV.", "The formation energy is relative to fcc Ca, fcc Rh and fcc Au."], "values": {"formation_energy_eV_per_atom": -0.586, "energy_above_hull_meV_per_atom": 49, "cohesive_energy_eV_per_atom": 3.84, "band_gap_eV": 0.0, "states_at_fermi_level_per_eV_per_atom": 0.26, "unenhanced_sommerfeld_coefficient_mJ_per_K2_per_mol_of_atoms": 0.61, "density_g_per_cm3": 7.33, "volume_Å3_per_atom": 21.53, "magnetic_order": "none", "formation_energy_with_spin_orbit_eV_per_atom": -0.576, "band_gap_with_spin_orbit_eV": 0.0, "states_at_fermi_level_with_spin_orbit_per_eV_per_atom": 0.32, "dimensions_of_bonding": 3, "is_polar": false, "nearest_neighbours_Å": {"Ca–Rh": 2.96, "Ca–Au": 3.12}, "neighbours": {"Ca": "4 Rh at 2.96 Å, 4 Au at 3.12 Å and 5 Ca (1 at 3.36 and 4 at 3.45 Å)", "Rh": "8 Ca at 2.96 Å and 4 Rh at 3.45 Å", "Au": "8 Ca at 3.12 Å and 4 Au at 3.45 Å"}, "shortest_distances_of_other_pairs_Å": {"Rh–Au": 3.63}, "lowest_mixture_of_other_formulas": [{"formula": "Ca3Au2", "space_group": "R-3", "share_of_atoms": 0.625, "formation_energy_eV_per_atom": -0.747, "structure_is_by_analogy": true}, {"formula": "CaRh2", "space_group": "P6_3/mmc", "share_of_atoms": 0.375, "formation_energy_eV_per_atom": -0.448, "structure_is_by_analogy": true}], "energy_above_that_mixture_meV_per_atom": 49}, "structure": {"cell": {"a": 3.445, "c": 7.257}, "sites": [["Ca", "2g", 0, 0, 0.2315], ["Rh", "1c", 0.5, 0.5, 0], ["Au", "1d", 0.5, 0.5, 0.5]], "relaxed_in": "r²SCAN", "before_relaxation": {"source": "a calculated one from the Alexandria database", "space_group": "P4/mmm", "cell": {"a": 3.47, "c": 7.336}, "sites": [["Ca", "2g", 0, 0, 0.2317], ["Rh", "1c", 0.5, 0.5, 0], ["Au", "1d", 0.5, 0.5, 0.5]]}}, "notes_on_the_results": {"notes": ["Another structure of this formula, one built by analogy with a form of Mg₂RhAu, in space group Fm-3m, lies 37 meV per atom above the crystal.", "No lower state came from starting with parallel or opposed spins.", "Its electrons could fill whole bands, but these overlap the next by at least 1.37 eV."]}, "run_times": {"relaxation_and_ground_state": ["The learned potential PET-MAD, first guess at the structure, which DFT may not use (4 atoms): 10 s on 4 vCPUs (Intel Xeon).", "Our DFT code, r²SCAN single point, 11 runs: from 6 s (4 atoms, 100 k-points, spin-polarised) to 21 s (8 atoms, 192 k-points, spin-polarised, light settings) on 4 vCPUs, summing to 2.0 min.", "Our DFT code, r²SCAN relaxation (4 atoms, 432 k-points, 5 steps): 13 s on 4 vCPUs (Intel Xeon).", "Our DFT code, r²SCAN relaxation (4 atoms, 2,352 k-points, 5 steps): 12 s on 16 vCPUs (AMD EPYC).", "Our DFT code, r²SCAN single point with band energies (4 atoms, 512 k-points, bands at 228 k-points): 10 s on 4 vCPUs (AMD EPYC).", "Our DFT code, r²SCAN single point with density of states (4 atoms, 1,600 k-points): 17 s on 4 vCPUs (AMD EPYC).", "Our DFT code, r²SCAN+SOC single point with density of states (4 atoms, 1,600 k-points): 17 s on 16 vCPUs (AMD EPYC).", "Together these used 19 vCPU-minutes."]}}